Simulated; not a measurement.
{"formula": "Ta3Ir5", "space_group": "Cmmm", "property": "Bader charges", "method": {"name": "r²SCAN, with Bader's analysis of the density", "program": "our DFT code", "known_error": "In our tests on over 100 crystals, our DFT code's and VASP's mean charges of an element differed by 0.01 e in the median, and by about 0.3 e at most, in perchlorates, where our DFT code's match a calculation with all the electrons."}, "notes": ["Sites are numbered by element in the order of the structure's list, and are given only where an element's atoms differ by 0.05 e or more.", "A Bader charge is not an oxidation state: in a salt it's usually smaller, and in an alloy it also counts how the atoms share the space.", "Our own script averages the atoms' charges, and gives any maximum of the density on a bond between two like atoms of a non-metal or metalloid to those atoms.", "Electrons between the atoms, as in an electride, count as an atom's unless the density has a maximum there.", "The values leave out spin–orbit coupling."], "caution": "The crystal's structure or ground state is in some doubt; see the notes after the results.", "structure": {"cell": {"a": 7.739, "b": 8.053, "c": 3.961}, "sites": [["Ta", "2a", 0, 0, 0], ["Ta", "4j", 0, 0.2711, 0.5], ["Ir", "2b", 0.5, 0, 0], ["Ir", "4e", 0.25, 0.25, 0], ["Ir", "4h", 0.2424, 0, 0.5]], "relaxed_in": "r²SCAN", "starting_structure": "a calculated one from the Alexandria database"}, "values": {"mean_charges_e": {"Ta": 1.53, "Ir": -0.92}, "charges_of_unlike_sites_e": {"Ta1": 1.41, "Ta2": 1.6, "Ir1": -0.62, "Ir2": -0.98, "Ir3": -1.01}, "mean_basin_volumes_Å3": {"Ta": 12.1, "Ir": 17.4}}, "ground_state": {"method": "r²SCAN", "program": "our DFT code", "energy_above_hull_meV_per_atom": 49, "magnetic_order": "antiferromagnetic"}, "notes_on_the_results": {"notes": ["The remaining notes are on the crystal's structure and ground state.", "Only some starts reach its moments, and DFT often gives such a metal moments that the real one lacks, so this one's may not be real."]}, "run_times": {"this_property": ["Our DFT code, r²SCAN single point with Bader charges (16 atoms, 336 k-points, spin-polarised): 63 s on 16 vCPUs (AMD EPYC)."]}}